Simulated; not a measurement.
{"formula": "LiOsO3", "space_group": "R-3c", "property": "surface energy and band edges", "of": {"face": "(1 0 -1 1)", "termination": "half a plane of LiO, with O at 0.53 Å beneath it as cut"}, "method": {"name": "r²SCAN on a slab", "program": "dft"}, "notes": ["The cut leaves half of one plane on each side, and a face that ends in a whole plane can have very different values.", "The slab is bare and stoichiometric. A learned potential (PET-OMat) chose its cut and starting positions, from which r²SCAN relaxed it, with its middle held.", "The values leave out spin–orbit coupling.", "The remaining notes are on the crystal's structure and ground state.", "A real form can lie above another if it is made at high pressure or temperature. DFT can also misrank two forms, as r²SCAN puts rutile above anatase, and hcp Co above bcc.", "With spin–orbit coupling a gap in r²SCAN is usually too narrow, so it needn't be nearer the real one than the gap without.", "The magnetic orders were compared without spin–orbit coupling, which is strong on Os, and can change which is lowest.", "r²SCAN can choose the wrong magnetic order, or give one to a crystal that really has none."], "caution": "Some of these results are doubtful; see the notes after them.", "values": {"surface_energy_J_per_m2": null, "ionisation_energy_eV": null, "electron_affinity_eV": null}, "structure": {"cell": {"a": 5.1, "c": 13.145}, "sites": [["Li", "6a", 0, 0, 0.25], ["Os", "6b", 0, 0, 0], ["O", "18e", 0.3744, 0, 0.25]], "relaxed_in": "r²SCAN", "starting_structure": "a calculated one from the Materials Project", "slab": {"atoms": 100, "thickness_A": 20.9, "surface_cell": {"a": 5.1, "b": 9.24, "gamma": 90.0}}}, "ground_state": {"method": "r²SCAN", "program": "dft", "energy_above_hull_meV_per_atom": 7, "magnetic_order": "antiferromagnetic"}, "notes_on_the_results": {"notes": ["More than 3.5 Å below the face, neighbouring atoms move 0.5 Å against each other as the slab relaxes, so it may no longer be a piece of this crystal. So its figures are unreliable, and none is given as a value.", "The cut breaks 12.7 Os–O (1.94 Å) and 8.5 Li–O (1.91 Å) bonds per nm², besides 17.0 Li–O (2.72 Å) contacts, for the two new faces together.", "The remaining notes are on the crystal's structure and ground state.", "The crystal lies 7 meV per atom above another structure of this formula, one from the Materials Project in space group R3c.", "Without a U, the gap in r²SCAN of a compound with moments on an open d shell can be several times too narrow."], "on_the_method": {"known_error": "None applies, since it gives no value."}}, "run_times": {"this_property": ["The learned potential PET-OMat, first guess at the structure, which DFT may not use (10 atoms): 7 s on 4 vCPUs (Intel Xeon).", "The learned potential PET-OMat, screening and relaxations of candidate slabs, 3 runs (at most 96 atoms): from 2.2 min (1 face) to 7.7 min (14 faces) on 16 vCPUs, summing to 12 min.", "r²SCAN single point, 27 runs (spin-polarised): from 13 s (20 atoms, 216 k-points) to 10 min (100 atoms, 77 k-points, cell with vacuum) on 16 vCPUs, summing to 72 min.", "r²SCAN single point, 3 runs (10 atoms, spin-polarised): from 22 s (360 k-points) to 23 s (324 k-points) on 4 vCPUs (AMD EPYC), summing to 68 s.", "r²SCAN relaxation in a fixed cell, 17 runs (spin-polarised, cell with vacuum): from 26 s (30 atoms, 25 k-points, 6 steps) to 14 min (100 atoms, 35 k-points, 11 steps) on 16 vCPUs, summing to 47 min.", "r²SCAN single point with band energies, 3 runs (spin-polarised, cell with vacuum): from 3.7 min (50 atoms, 121 k-points, bands at 38 k-points) to 7.0 min (100 atoms, 24 k-points, bands at 29 k-points) on 16 vCPUs, summing to 16 min.", "r²SCAN single point with band energies, 2 runs (10 atoms, bands at 1 k-point, spin-polarised): 5 s (4×4×4 k-mesh) and 8 s (6×6×6 k-mesh) on 4 vCPUs (AMD EPYC).", "HSE06 single point with band energies (10 atoms, 4×4×4 k-mesh, bands at 7 k-points, spin-polarised): 21 s on 16 vCPUs (AMD EPYC).", "Together these used 39 vCPU-hours.", "These runs were for 7 cuts of its faces together."]}}